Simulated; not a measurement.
{"formula": "BaTiO3", "space_group": "P6_3/mmc", "property": "orbital make-up of the electronic states", "method": {"name": "r²SCAN, with Löwdin's projections of the states", "program": "our DFT code", "known_error": "In our tests on 61 crystals, our DFT code and VASP agreed within 0.05 eV on a centre and 1 point on a share nine times in ten, but another choice of orbitals often changes a share by 10 to 60% of itself, and typically moves a centre by 0.1 eV, or by 0.3 for an early metal's d and 0.7 for a metal's p."}, "notes": ["Our DFT code projects the states on free atoms' orbitals, made orthogonal by Löwdin's method, and our own script averages over energy, so counts and shares are approximate.", "A shell's centre is the mean energy of the middle 80% of its filled states, over all its element's atoms, and its marks are the means around their 10% and 90% points. Its count includes its share of the bonds, so a formally empty shell has one too.", "What a shell has below the lowest energy that is counted, as in the 2s bands of N, O and F, is left out, so its count can be short.", "Energies are from the valence-band top, and states are counted down to −12 eV, or −17 for Ba 5p. A shell may have gaps between its marks, so its centre is a mean and needn't be a level. Weight in a distant band can pull a mark far out, and the centre too.", "The shares of the highest filled and the lowest empty state are means over any states that are degenerate with them. Those within 0.3 eV can differ, since a flatter band nearby can outweigh that state.", "The rest of the states lies in shells that aren't named, such as most elements' outer s, or in no orbital, as between the atoms. Most metals' empty p shells aren't projected on, so their neighbours' counts and shares take in part of that weight.", "The empty d shell of Ba is projected on for the shares, and not for the counts.", "The d shell of Ba is wide enough to take in part of the neighbours' states, so its weight in the filled states can be too high.", "These states are calculated without spin–orbit coupling, which would split Ba 5p.", "The remaining notes are on the crystal's structure and ground state.", "A crystal with this formula and space group has been made, but this one began from another, predicted structure, and needn't have the same arrangement of atoms.", "The crystal lies 33 meV per atom above another structure of this formula, a measured one (COD 9016624) in space group R3m.", "The gap in r²SCAN is typically 20 to 30% too narrow, by our tests."], "structure": {"cell": {"a": 5.757, "c": 9.467}, "sites": [["Ba", "2a", 0, 0, 0], ["Ba", "2c", "1/3", "2/3", 0.25], ["Ti", "4f", "1/3", "2/3", 0.6113], ["O", "6g", 0.5, 0, 0], ["O", "6h", 0.8149, 0.6298, 0.25]], "relaxed_in": "r²SCAN", "starting_structure": "a calculated one from the Alexandria database"}, "values": {"filled_shells": {"Ba 5p": {"electrons_per_atom": 5.9, "centre_eV": -10.59, "lower_mark_eV": -11.0, "upper_mark_eV": -9.3}, "Ti 3d": {"electrons_per_atom": 2.0, "centre_eV": -3.15, "lower_mark_eV": -3.9, "upper_mark_eV": -1.7}, "O 2p": {"electrons_per_atom": 5.1, "centre_eV": -2.13, "lower_mark_eV": -3.8, "upper_mark_eV": -0.5}}, "shares_within_0.3_eV_of_the_valence_band_top_percent": {"O 2p": 96, "Ba 5d": 1, "Ti 3d": 1, "the rest": 2}, "shares_within_0.3_eV_of_the_conduction_band_bottom_percent": {"Ti 3d": 79, "O 2p": 13, "Ba 5d": 6, "the rest": 2}, "shares_of_the_highest_filled_state_percent": {"O 2p": 99, "the rest": 1}, "shares_of_the_lowest_empty_state_percent": {"Ti 3d": 80, "O 2p": 10, "Ba 5d": 7, "the rest": 3}}, "ground_state": {"method": "r²SCAN", "program": "our DFT code", "energy_above_hull_meV_per_atom": 33, "magnetic_order": "none"}, "notes_on_the_results": {"notes": ["The highest energy at which Ba 5p holds most of the states is −10.10 eV, and the next band begins 5.85 eV above that."]}, "run_times": {"this_property": ["Our DFT code, r²SCAN single point with density of states, 2 runs (20 atoms, 75 k-points, 726-point k-mesh for the density of states): 15 to 20 s each on 16 vCPUs (AMD EPYC).", "Of these, the runs added for the analysis of the shells (methods run: r²SCAN) used 4.0 vCPU-minutes.", "Of these, the runs added for the analysis of the band edges (methods run: r²SCAN) used 5.3 vCPU-minutes.", "A calculation may also rest on runs that weren't added for it."]}}